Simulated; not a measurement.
{"fragment": "Ir(cyclo[CCH2CH2CHCHCH2CH2CH])(MeCp)", "formula": "IrC14H18", "abbreviations": {"MeCp": "methylcyclopentadienyl, C6H7"}, "face": "Ir(211)", "about": "Part of a network of reactions for the thermal atomic layer deposition of Ir on itself. The slab was cut from the crystal at rev-vdW-DF2's lattice (a = 3.859 Å), and is 8.5 Å thick, with its lowest 50% of atoms held. It has (111) terraces three atoms wide, between (100) steps. In rev-vdW-DF2's tests of this slab with Cl, CO and an adatom, a finer k-mesh than the energies' moved an energy of adsorption by up to 0.008 eV (0.4%), a wider cell (where the site was the same) by 0.009 eV (0.5%), and more held layers by 0.02 eV (1.2%), where the percentages are of those energies' mean size.", "method": "Plane-wave PAW DFT. rev-vdW-DF2 made the structures and vibrations, from starts that learned potentials proposed, and r²SCAN+rVV10, optB88-vdW and RPBE are single points on those structures. optB88-vdW is close kin to rev-vdW-DF2, so their agreement shows little, and RPBE has no dispersion, so it binds large fragments too weakly. A star marks what is adsorbed. Each fragment is alone in its cell on a clean face, where a film that grows is crowded and rough. Energies are electronic, with no zero-point energy unless they say so. The slab is Ir120, with its lowest 60 atoms held, in a cell of 1.82 nm² by 27.5 Å, with a dipole correction. Its k-mesh is 2×2 shifted for structures and 2×2 shifted for energies, which are extrapolated from a Gaussian smearing of 0.2 eV. Each energy had a search for lower electronic states. rev-vdW-DF2's also tested for a magnet, and the other methods have spin only where it found one. Free molecules and solids were relaxed in rev-vdW-DF2 too, in cells and meshes of their own, and each method has one cutoff for them and the slab. Atoms count as bonded within 1.22 times the sum of their covalent radii plus 0.1 Å, and hollows of different stacking aren't told apart. Wavenumbers are with the slab held still, so by the reduced mass the stretch of a bond to one of its atoms is too low, by up to about half where that atom is much the lighter.", "search": "The learned potential PET-MAD relaxed 112 starts, which were made by docking it at random sites. It then tried 96 changes to the lowest. Another learned potential relaxed 144 more starts. DFT relaxed 5 of the proposed structures. Its state came from none of those searches' starts, but from a second search or a saddle's descent.", "known_errors": ["Against 9 binding energies of H, O and small molecules on Ru, Rh and Ir, derived from measurements, the mean absolute error was 0.33 eV (29% of the mean size) in rev-vdW-DF2, 0.49 (43%) in r²SCAN+rVV10, 0.33 (29%) in optB88-vdW and 0.29 (25%) in RPBE. In rev-vdW-DF2, all of them were too strong. RPBE's error is mostly that of NH₃ and two alkanes, which it binds too weakly or not at all. In rev-vdW-DF2, 7 differences between them of over 0.2 eV (0.61 on average) were 25% off, and 100% had the right sign. So rev-vdW-DF2 missed our pass mark (0.2 eV and 25%, with differences under 50% off and 85% right in sign). Trends between faces are barely tested. No measured case had a halogen, a precursor or a large ligand, or was on Mo or a compound.", "In all 26 whole reactions that were checked against tabulated enthalpies (of metal halides, carbonyls and RuO₄), all four methods put the way from the gaseous precursor to the film too far uphill, by a mean 1.6 to 1.9 eV a molecule (47% to 57% of the mean size). Their spread doesn't show this error, and how it's shared among the steps is unknown.", "A random 75 early fragments were searched again, about three times as hard and from another seed. In rev-vdW-DF2 that found a state over 0.1 eV lower (3% of a mean formation energy) in 6 of them, by at most 0.8 eV. The larger ones among them had had about 50 to 65 starts on PET-MAD, where later ones have 112."], "first_starts_that_became_something_else_on_PET-MAD": {"Ir(cyclo[CCH2CH2CHCHCH2CH2CH])(cyclo[C(CH3)CHCCHCH])* + H*": 5, "Ir(cyclo[CCH2CH2CHCHCH2CH2CH])(cyclo[C(CH3)CCHCHCH])* + H*": 5, "Ir(cyclo[CCH2CH2CCHCH2CH2CH])(MeCp)* + H*": 2, "Ir(cyclo[CCH2CH2CHCCH2CH2CH])(MeCp)* + H*": 1, "others": 1}, "formation_energy_eV": {"reaction": "Ir(solid) + 14 CH4(g) → Ir(cyclo[CCH2CH2CHCHCH2CH2CH])(MeCp)* + 19 H2(g)", "rev-vdW-DF2": 9.74, "r²SCAN+rVV10": 10.74, "optB88-vdW": 9.93, "RPBE": 14.93, "range": "5.19 eV, 46% of their mean size (1.00 eV without RPBE)", "signs": "agree"}, "in_rev-vdW-DF2": {"bonded": "Ir to 5 Ir; C to 1 Ir (×8)", "bonds_to_the_slab_Å": {"Ir1–Ir(s)": [2.55, 2.58, 2.58, 2.73, 2.76], "C6–Ir(s)": [2.3], "C7–Ir(s)": [2.19], "C9–Ir(s)": [2.19], "C11–Ir(s)": [2.26], "C15–Ir(s)": [2.1], "C16–Ir(s)": [2.23], "C24–Ir(s)": [2.11], "C26–Ir(s)": [2.17]}, "own_bonds_Å": {"C2–C6": 1.5, "C6–C7": 1.44, "C7–C9": 1.49, "C9–C11": 1.44, "Ir1–C13": 2.11, "C6–C13": 1.49, "C11–C13": 1.48, "Ir1–C15": 2.22, "C15–C16": 1.5, "C16–C18": 1.53, "C18–C21": 1.55, "C21–C24": 1.52, "C24–C26": 1.45, "C26–C28": 1.51, "C15–C31": 1.53, "C28–C31": 1.55}, "bader_charge_e": -0.23, "bader_charges_e": {"Ir1": 0.21, "C2": 0.04, "C6": -0.07, "C7": -0.09, "C9": -0.09, "C11": -0.09, "C13": -0.12, "C15": -0.23, "C16": -0.11, "C18": 0.05, "C21": 0.04, "C24": -0.08, "C26": -0.16, "C28": 0.06, "C31": 0.02}, "work_function_eV": {"clean": 5.53, "with_it": 4.28}, "d_band_centre_of_the_bonded_atoms_when_clean_eV": -2.05, "largest_move_of_a_slab_atom_Å": 0.18, "wavenumbers_cm-1": "78 96 99 117 123 132 150 157 170 185 194 203 212 249 268 298 323 330 337 355 359 400 415 464 500 535 581 602 627 639 646 737 746 757 787 797 809 820 834 841 859 866 890 899 923 954 959 961 972 982 1003 1006 1031 1032 1088 1107 1132 1133 1181 1189 1192 1204 1209 1246 1257 1277 1287 1295 1300 1323 1325 1332 1357 1375 1376 1380 1406 1418 1419 1434 1444 2509 2803 2870 2898 2913 2913 2920 2926 2933 2969 2973 2982 2983 3014 3017 3077 3090 3113", "poses_and_their_eV_above_it_on_the_structures_mesh": [["Ir to 5 Ir; C to 1 Ir (×8)", 0.0], ["Ir to 3 Ir; C to 1 Ir (×5); C to 2 Ir", 1.18], ["Ir to 5 Ir; C to 1 Ir (×6)", 1.26], ["Ir to 5 Ir; C to 1 Ir (×4)", 1.43]], "structure_Å": "Ir1 0.00 0.00 0.74; C2 -1.03 -2.79 3.09; H3 -0.01 -3.02 2.76; H4 -1.00 -2.63 4.19; H5 -1.65 -3.67 2.89; C6 -1.58 -1.57 2.42; C7 -2.97 -1.39 2.06; H8 -3.73 -2.14 2.27; C9 -3.27 0.06 2.05; H10 -4.27 0.45 2.25; C11 -2.07 0.77 2.38; H12 -2.02 1.78 2.77; C13 -0.98 -0.22 2.60; H14 -0.29 -0.05 3.43; C15 2.09 0.14 1.47; C16 2.83 1.37 1.89; H17 2.13 2.21 2.01; C18 3.80 1.30 3.08; H19 3.86 2.31 3.51; H20 3.35 0.67 3.87; C21 5.26 0.86 2.82; H22 5.79 1.71 2.36; H23 5.74 0.69 3.80; C24 5.57 -0.35 1.95; H25 6.65 -0.46 1.79; C26 4.81 -1.58 1.94; H27 5.48 -2.51 1.94; C28 3.56 -1.76 2.77; H29 3.76 -1.35 3.77; H30 3.39 -2.84 2.91; C31 2.23 -1.19 2.22; H32 1.56 -1.13 3.10; H33 1.79 -1.98 1.57; Ir(s) -0.25 1.34 -1.41; Ir(s) 0.29 -1.44 -1.39; Ir(s) 2.17 0.31 -0.62; Ir(s) -2.52 0.88 0.16; Ir(s) -1.95 -1.86 0.17; Ir(s) 3.92 2.14 0.10; Ir(s) 4.65 -0.51 0.06"}, "doubts": ["Some of these results are doubtful; see the notes after them."], "notes_on_the_results": {"doubts": ["It has a ring that lies on the slab, and holds its Ir by only one carbon, so it's well on the way to splitting.", "In DFT 1 of its 5 starts didn't stay whole, and the lowest of those became Ir(cyclo[CCH2CH2CHCHCH2CH2CH])* + (MeCp)*, so this minimum may be a high and short-lived one, whose energy is no guide to how strongly the face binds it."]}, "run_times": ["a search for a fragment's poses with the learned potential PET-MAD (153 atoms): 1,837 s on 16 vCPUs (Intel Xeon).", "relaxations with a learned potential, and not DFT (153 atoms): 34 s on one shared H100.", "rev-vdW-DF2 relaxation of a slab, 6 runs (120 to 153 atoms): 117 to 925 s each on 16 vCPUs (AMD EPYC, Intel Xeon).", "rev-vdW-DF2 single point on a slab, with a search for lower electronic states, 3 runs (120 to 153 atoms): 104 to 699 s each on 16 vCPUs (AMD EPYC).", "r²SCAN+rVV10 single point on a slab, with a search for lower electronic states, 2 runs (120 to 153 atoms): 311 to 343 s each on 16 vCPUs (AMD EPYC).", "optB88-vdW single point on a slab, with a search for lower electronic states, 2 runs (120 to 153 atoms): 120 to 128 s each on 16 vCPUs (AMD EPYC).", "RPBE single point on a slab, with a search for lower electronic states, 2 runs (120 to 153 atoms): 76 to 100 s each on 16 vCPUs (AMD EPYC).", "rev-vdW-DF2 force constants of an adsorbate by finite differences in the DFT code, 6 runs (153 atoms): 1,587 to 4,130 s each on 16 vCPUs (AMD EPYC, Intel Xeon)."]}